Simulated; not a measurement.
{"formula": "Ca2LaS3", "space_group": "P-3m1", "property": "relaxed structure and formation energy", "method": {"name": "r²SCAN", "program": "dft", "known_error": "On compounds other than oxides and halides in our tests, it missed measured formation enthalpies by 0.06 eV per atom and volumes by 1.6% on average. Its competing phases and elements may have used any of our builds. Put on one zero, their energies agreed within 0.13 meV per atom in nine of ten, but about one magnetic run in fifty ended in another state."}, "notes": ["A learned potential took the relaxation's first steps, and DFT finished it. No distortion of lower symmetry was looked for, except any that an order of spins or orbitals brings, so the crystal may be unstable against one.", "The hull is built from a list of measured and predicted phases of these elements, in the same method. Most of those were relaxed by a learned potential and then loosely by DFT, which in a few left the potential's cell as it was.", "The states at the Fermi level are averaged over about 0.1 eV.", "A label such as S1 counts that element's sites, in the structure's order.", "The formation energy is relative to fcc Ca, double hcp La and orthorhombic S₈.", "Our list of phases has no other structure of this formula, so none was compared."], "values": {"formation_energy_eV_per_atom": -2.412, "energy_above_hull_meV_per_atom": 40, "cohesive_energy_eV_per_atom": 5.24, "band_gap_eV": 0.0, "states_at_fermi_level_per_eV_per_atom": 0.26, "unenhanced_sommerfeld_coefficient_mJ_per_K2_per_mol_of_atoms": 0.61, "density_g_per_cm3": 3.65, "volume_Å3_per_atom": 23.88, "magnetic_order": "none", "dimensions_of_bonding": 3, "is_polar": false, "nearest_neighbours_Å": {"Ca–S": 2.85, "La–S": 2.94}, "neighbours": {"Ca": "6 S at 2.85 Å [CaS₆ octahedron]", "La": "6 S at 2.94 Å [LaS₆ octahedron, angles 87 to 93°]", "S1": "6 Ca at 2.85 Å", "S2": "3 Ca at 2.85 Å and 3 La at 2.94 Å"}, "shortest_distances_of_other_pairs_Å": {"Ca–Ca": 4.0}, "lowest_mixture_of_other_formulas": [{"formula": "CaS", "space_group": "Fm-3m", "share_of_atoms": 0.667, "formation_energy_eV_per_atom": -2.461, "structure_is_from": "the Materials Project"}, {"formula": "LaS", "space_group": "Fm-3m", "share_of_atoms": 0.333, "formation_energy_eV_per_atom": -2.435, "structure_is_from": "the Materials Project"}], "energy_above_that_mixture_meV_per_atom": 40}, "structure": {"cell": {"a": 4.051, "c": 10.082}, "sites": [["Ca", "2d", "1/3", "2/3", 0.3391], ["La", "1a", 0, 0, 0], ["S", "1b", 0, 0, 0.5], ["S", "2d", "1/3", "2/3", 0.8226]], "relaxed_in": "r²SCAN", "before_relaxation": {"source": "a calculated one from the Open Quantum Materials Database", "space_group": "P-3m1", "cell": {"a": 4.052, "c": 10.078}, "sites": [["Ca", "2d", "1/3", "2/3", 0.3386], ["La", "1a", 0, 0, 0], ["S", "1b", 0, 0, 0.5], ["S", "2d", "1/3", "2/3", 0.8236]]}}, "notes_on_the_results": {"notes": ["Through its 6 S, Ca shares edges with 9 Ca and 3 La, and corners with 3 Ca (Ca–S–Ca 180°) and 3 La. Through its 6 S, La shares edges with 6 Ca and 6 La, and corners with 6 Ca.", "No lower state came from starting with parallel or opposed spins."]}, "run_times": {"relaxation_and_ground_state": ["The learned potential PET-MAD, first guess at the structure, which DFT may not use (6 atoms): 12 s on 4 vCPUs (AMD EPYC).", "r²SCAN single point, 8 runs: from 6 s (6 atoms, 288 k-points, light settings) to 12 s (12 atoms, 144 k-points, spin-polarised, light settings) on 4 vCPUs (AMD EPYC), summing to 72 s.", "r²SCAN single point, 2 runs (12 atoms, 144 k-points, spin-polarised, light settings): 8 s each on 16 vCPUs (AMD EPYC).", "r²SCAN relaxation (6 atoms, 243 k-points, 5 steps): 14 s on 4 vCPUs (AMD EPYC).", "r²SCAN single point with band energies (6 atoms, 400 k-points, bands at 206 k-points): 11 s on 4 vCPUs (AMD EPYC).", "Together these used 12 vCPU-minutes."]}}